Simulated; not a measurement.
{"formula": "MnVO3", "space_group": "Pnma", "property": "surface energy and work function", "of": {"face": "(1 2 0)", "termination": "O (out of MnO2), with O at 0.75 Å, MnO (out of MnO2) at 1.13 Å and 2 V at 1.29 Å beneath it as cut"}, "method": {"name": "r²SCAN on a slab", "program": "dft", "known_error": "In our r²SCAN tests on four faces of Fe and Ni, work functions were 0.25 to 1.0 eV too low, and Fe's mean surface energy matched measurement; other magnets' are untested."}, "notes": ["The slab was started in the crystal's magnetic order, and no other was tried at the face.", "The surface stress is rough: in our test on one face of a metal, it went from 0.8 to 1.9 N/m with the mesh and the thickness.", "The moments are sizes, for each element's outermost atoms, however deep those lie. Each is within a sphere whose radius is about 0.4 of its atom's shortest bond, so a change in that bond at the face changes the value by that alone.", "The cut isn't flat, but goes round some atoms.", "The cut breaks 15.4 Mn–O (2.10 to 2.45 Å) and 12.3 V–O (1.96 Å) bonds per nm², besides 6.1 Mn–O (2.62 Å) contacts, for the two new faces together.", "In r²SCAN+U (U = 1.7 eV on Mn and 1 eV on V) the crystal has a gap of 0.42 eV. Here it's relaxed and cut without the U, which our slabs keep only for closed shells, or for magnets with a clear gap. The slab's d or f electrons may still have settled in other orbitals than the crystal's, which isn't checked directly.", "The slab's atoms weren't shaken in DFT, so any distortion that orders the orbitals at the face may have been missed. In our tests with a U on six faces whose ions have a choice of orbitals, shaking lowered two surface energies, by 12 and 23%.", "The slab is bare and stoichiometric. A learned potential (PET-OMat) chose its cut and starting positions, from which r²SCAN relaxed it. A reconstruction may have been missed, and no other thickness was tried.", "The remaining notes are on the crystal's structure and ground state.", "A real form can lie above another if it is made at high pressure or temperature. DFT can also misrank two forms, as r²SCAN puts rutile above anatase, and hcp Co above bcc.", "Without a U, r²SCAN can turn an insulating oxide or halide with moments into a metal.", "r²SCAN can give a metal moments that are too large, or that the real one lacks, and can choose the wrong order."], "caution": "Some of these results are doubtful; see the notes after them.", "values": {"surface_energy_J_per_m2": 0.82, "work_function_eV": 4.68, "tensile_surface_stress_averaged_over_directions_N_per_m": 0.2, "outer_atoms_move_out_from_slab_middle_A": {"O": -0.15}, "moment_within_spheres_of_topmost_atoms_μB": {"Mn": 3.88, "V": 0.29}, "their_moment_within_spheres_in_the_crystal_μB": {"Mn": 4.01, "V": 1.01}}, "structure": {"cell": {"a": 5.234, "b": 7.384, "c": 5.077}, "sites": [["Mn", "4c", 0.0524, 0.25, 0.487], ["V", "4a", 0, 0, 0], ["O", "4c", 0.451, 0.25, 0.6203], ["O", "8d", 0.1968, 0.5617, 0.685]], "relaxed_in": "r²SCAN", "starting_structure": "a calculated one from the Materials Project", "slab": {"atoms": 80, "thickness_A": 12.1, "surface_cell": {"a": 5.08, "b": 12.81, "gamma": 90.0}}}, "ground_state": {"method": "r²SCAN", "program": "dft", "energy_above_hull_meV_per_atom": 51, "magnetic_order": "ferromagnetic", "kind_of_order_is_decided_in_this_method": false}, "notes_on_the_results": {"notes": ["Relaxing moves O atoms by up to 1.2 Å, so the values are of a face that has rearranged, and may no longer end as it was cut.", "The remaining notes are on the crystal's structure and ground state.", "Another structure of this formula, one from OQMD in space group R-3, lies 47 meV per atom below the crystal.", "The magnetic order is undecided, since the lowest states are too close to rank with confidence."]}, "run_times": {"this_property": ["The learned potential PET-OMat, first guess at the structure, which DFT may not use (20 atoms): 8 s on 4 vCPUs (AMD EPYC).", "The learned potential PET-OMat, screening and relaxations of candidate slabs, 4 runs: from 80 s (at most 96 atoms, 1 face) to 6.2 min (at most 152 atoms, 4 faces) on 16 vCPUs, summing to 16 min.", "r²SCAN relaxation in a fixed cell, 3 runs (spin-polarised, cell with vacuum): from 88 s (40 atoms, 40 k-points, 7 steps) to 11 min (80 atoms, 24 k-points, 13 steps) on 16 vCPUs (AMD EPYC), summing to 15 min.", "r²SCAN single point, 6 runs (spin-polarised): from 48 s (20 atoms, 1,144 k-points) to 5.4 min (80 atoms, 55 k-points, cell with vacuum) on 16 vCPUs (AMD EPYC), summing to 13 min.", "Together these used 11 vCPU-hours.", "These runs were for 3 cuts of its faces together."]}}